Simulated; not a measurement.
{"formula": "ErCoSi2", "space_group": "Cmcm", "property": "phonon-limited electrical resistivity", "method": {"name": "Harmonic phonons and their coupling to the electrons by linear response in r²SCAN, without spin–orbit coupling, and then the Boltzmann equation, whose result our own script scales to the converged plasma energy", "program": "our DFT code", "known_error": "In our tests it gave 0.35 to 1.6 times the measured resistivities of 37 compounds, and typically 0.85 times, but no crystal in those tests has 4f moments."}, "notes": ["The mesh of phonons stands for a supercell 12 Å wide. The electrons' smearing of 0.4 eV, with which the phonons were calculated, can hide a weak charge-density wave. For the sums over the Fermi surface, the phonons and their coupling were interpolated onto a much denser mesh.", "The resistivity that is given without an axis is the inverse of the conductivity's mean over directions, the mean free path is a mean too, and the plasma energy a root mean square.", "The 4f moments of Er, which would scatter the carriers too, are left out.", "In our tests on 20 superconductors, λ in r²SCAN was typically 1.5 times the value inferred from experiment.", "The remaining notes are on the crystal's structure and ground state.", "Er is calculated as trivalent, with its 4f electrons held in the core, so their moment and levels are left out. Its PAW file is pslibrary's, regenerated with an added f projector that was set by agreement with VASP.", "r²SCAN puts the magnetic metals Cr, Fe and Co too low in energy beside many of their compounds, so one that has been made can seem unstable, most of all where that element is among its competing phases."], "caution": "Some of these results are doubtful; see the notes after them.", "structure": {"cell": {"a": 3.967, "b": 16.171, "c": 3.924}, "sites": [["Er", "4c", 0, 0.109, 0.25], ["Co", "4c", 0, 0.3218, 0.25], ["Si", "4c", 0, 0.4574, 0.25], ["Si", "4c", 0, 0.7501, 0.25]], "relaxed_in": "r²SCAN", "starting_structure": "a calculated one from the Materials Project"}, "values": {"resistivity_300K_microohm_cm": 22, "resistivity_by_axis_300K_microohm_cm": {"a": 19, "b": 71, "c": 15}, "resistivity_rise_300K_percent_per_K": 0.38, "resistivity_77K_microohm_cm": 3.1, "resistivity_of_8nm_wire_along_best_of_three_axes_300K_microohm_cm": 22, "current_weighted_mean_free_path_300K_nm": 5.8, "drude_lifetime_300K_fs": 9.5, "electronic_thermal_conductivity_by_wiedemann_franz_300K_W_per_m_K": 33, "plasma_energy_eV": 4.8, "plasma_energy_by_axis_eV": {"a": 5.2, "b": 2.8, "c": 6.0}, "root_mean_square_fermi_speed_1e6_m_per_s": 0.58, "states_of_both_spins_at_fermi_level_per_eV_per_atom": 0.42, "electron_phonon_coupling_lambda": 0.47, "transport_electron_phonon_coupling": 0.47, "phonon_energy_below_which_half_of_the_transport_coupling_lies_meV": 17, "phonon_energy_below_which_half_of_the_resistivity_at_77K_lies_meV": 13}, "ground_state": {"method": "r²SCAN", "program": "our DFT code", "energy_above_hull_meV_per_atom": 2, "magnetic_order_without_4f_moments": "none"}, "notes_on_the_results": {"notes": ["In μΩ cm, the resistivity is 1207 times the transport coupling, λ_tr, over the square of the plasma energy in eV, times 0.93 for how fully 300 K excites the phonons, and times 0.97 for the rest: the current favours the states that scatter least, and the bands change within kT of the Fermi level. The rise with temperature and the value at 77 K are by Ziman's formula, which at 77 K lay 10 to 80% above the full Boltzmann equation in our tests.", "The wire is a square one along c, the best of three directions at right angles, whose walls scatter every electron diffusely. Wires in other directions may differ: in our two tests on cubic metals, they gave up to 7% more in NiAl, and about twice as much in ReO₃.", "The mean free path isn't scaled to the converged plasma energy, and its convergence with the mesh for the Fermi surface wasn't checked. With an eighth of the points on the mesh for the Fermi surface, the resistivity comes out within 1%, and the wire's differs by under 1%. The full mesh's density of states is within 3% of the converged one. The phonons' own mesh wasn't refined. The phonons were calculated directly at none of the wavevectors that would double the primitive cell, so an instability there could be missed."]}, "run_times": {"this_property": ["Our DFT code, r²SCAN single point, 2 runs (8 atoms): 5 s (64 k-points) and 19 s (720 k-points) on 4 vCPUs (AMD EPYC).", "Our DFT code, r²SCAN relaxation (8 atoms, 320 k-points, 3 steps): 8 s on 16 vCPUs (AMD EPYC).", "Our DFT code, r²SCAN DFPT electron–phonon coupling with its ground state, Boltzmann resistivity and Eliashberg equations (8 atoms, 405 k-points, 15-point q-mesh, 7,680-point fine k- and q-mesh): 35 min on 60 vCPUs (Intel Xeon).", "Together these used 35 vCPU-hours."]}}